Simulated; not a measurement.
{"formula": "BaSr4Fe5O15", "space_group": "P4/mmm", "property": "Bader charges", "method": {"name": "r²SCAN+U (U = 2.5 eV on Fe), with Bader's analysis of the density", "program": "our DFT code", "known_error": "In our tests on over 100 crystals, our DFT code's and VASP's mean charges of an element differed by 0.01 e in the median, and by about 0.3 e at most, in perchlorates, where our DFT code's match a calculation with all the electrons."}, "notes": ["A Bader charge is not an oxidation state: in a salt it's usually smaller, and in an alloy it also counts how the atoms share the space.", "Our own script averages the atoms' charges, and gives any maximum of the density on a bond between two like atoms of a non-metal or metalloid to those atoms.", "Electrons between the atoms, as in an electride, count as an atom's unless the density has a maximum there.", "The remaining notes are on the crystal's structure and ground state.", "r²SCAN+U can choose the wrong magnetic order, or give one to a crystal that really has none."], "caution": "The crystal's structure or ground state is in some doubt; see the notes after the results.", "values": {"mean_charges_e": {"Ba": 1.58, "Sr": 1.64, "Fe": 1.96, "O": -1.19}, "mean_basin_volumes_Å3": {"Ba": 19.6, "Sr": 15.1, "Fe": 6.8, "O": 11.8}}, "structure": {"cell": {"a": 3.871, "c": 19.375}, "sites": [["Ba", "1a", 0, 0, 0], ["Sr", "2g", 0, 0, 0.203], ["Sr", "2g", 0, 0, 0.401], ["Fe", "1d", 0.5, 0.5, 0.5], ["Fe", "2h", 0.5, 0.5, 0.1034], ["Fe", "2h", 0.5, 0.5, 0.302], ["O", "1c", 0.5, 0.5, 0], ["O", "2e", 0, 0.5, 0.5], ["O", "2h", 0.5, 0.5, 0.2038], ["O", "2h", 0.5, 0.5, 0.4011], ["O", "4i", 0, 0.5, 0.1057], ["O", "4i", 0, 0.5, 0.3025]], "relaxed_in": "r²SCAN+U (U = 2.5 eV on Fe)", "starting_structure": "a calculated one from the Materials Project"}, "ground_state": {"method": "r²SCAN+U", "program": "our DFT code", "energy_above_hull_meV_per_atom": 11, "magnetic_order": "ferromagnetic"}, "notes_on_the_results": {"notes": ["The remaining notes are on the crystal's structure and ground state.", "The Fe ions lie on a symmetry axis and, by a rough count from the net moment, may have their d level partly filled, and no run started from a Jahn–Teller distortion that alternates from ion to ion. So r²SCAN+U could have missed a gap that needs such a distortion, or an order of the orbitals or charges.", "The crystal comes out as a metal with its U, which suits insulators: a U favours moments, and an order of charges or orbitals that would open a gap can be missed."]}, "run_times": {"this_property": ["Our DFT code, r²SCAN+U single point with Bader charges (25 atoms, 324 k-points, spin-polarised): 50 s on 16 vCPUs (AMD EPYC)."]}}